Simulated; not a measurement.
{"formula": "Sc6FeTe2", "space_group": "P-62m", "property": "pair of antisites", "of": {"defect": "Fe and Te on each other's sites", "charge": 0}, "method": {"name": "r²SCAN supercell, relaxed in a fixed cell", "program": "dft", "known_error": "It wasn't checked against measurement; in our tests larger cells changed it by up to 0.52 eV, and may change it by more where the two atoms aren't neighbours or leave their sites."}, "notes": ["Two nearby atoms of unlike elements, from among Fe, Sc and Te, were exchanged in a ferromagnetic supercell of 54 atoms that repeats every 10.9 Å, and all atoms were relaxed in the fixed cell.", "An element's sites are numbered in the order in which the structure lists them.", "The values leave out spin–orbit coupling.", "The remaining notes are on the crystal's structure and ground state.", "r²SCAN can give a metal moments that are too large, or that the real one lacks, and can choose the wrong order."], "values": {"energy_to_exchange_two_nearby_atoms_eV": 1.57}, "structure": {"cell": {"a": 7.711, "c": 3.852}, "sites": [["Sc", "3f", 0.3905, 0, 0], ["Sc", "3g", 0.7645, 0, 0.5], ["Fe", "1a", 0, 0, 0], ["Te", "2d", "1/3", "2/3", 0.5]], "relaxed_in": "r²SCAN", "starting_structure": "a calculated one from the Materials Project"}, "ground_state": {"method": "r²SCAN", "program": "dft", "energy_above_hull_meV_per_atom": 0, "magnetic_order": "ferromagnetic"}, "notes_on_the_results": {"notes": ["The cheapest pair is Fe–Te (4.85 Å), whose exchange takes 1.57 eV.", "The mean distance to the atoms that were nearest to each site goes from 2.65 to 2.85 Å with Te on Fe's site (6 Sc) and from 3.05 to 2.91 Å with Fe on Te's site (9 Sc).", "The exchanged atoms' moments: Fe −2.8 μB, against +2.4 on its own site. Each is counted in a sphere whose size follows the atom's shortest bond, so part of a change can come from that. It changes the crystal's net moment by −5.31 μB.", "A learned potential (PET-OMat) gave DFT its first guesses, and found no other low minimum by pushing the atoms around this pair, leaving aside any in which it goes back. Also relaxed: Fe–Sc2 (2.65 Å), 0.30 eV higher. That comparison is only on the relaxation's coarser k-points. Further pairs were relaxed only with that potential, which puts Sc1–Te (3.06 Å), Sc2–Te (3.02 Å) and Fe–Sc1 (3.01 Å) higher, though it can misrank them."]}, "run_times": {"this_property": ["The learned potential PET-OMat, relaxations of a supercell with an antisite pair (54 atoms, 5 defect positions): 30 s on 16 vCPUs (AMD EPYC).", "r²SCAN relaxation in a fixed cell, 4 runs (54 atoms, 3×3×3 k-mesh, spin-polarised): from 7.1 min (4 steps) to 13 min (5 steps) on 16 vCPUs (Intel Xeon), summing to 40 min.", "r²SCAN single point, 6 runs (spin-polarised): from 2.6 min (54 atoms, 3×3×3 k-mesh) to 16 min (54 atoms, 175 k-points) on 16 vCPUs (Intel Xeon), summing to 32 min.", "r²SCAN single point (9 atoms, 162 k-points, spin-polarised): 47 s on 4 vCPUs (Intel Xeon).", "Together these used 19 vCPU-hours.", "Its runs, timed or not, include those on the perfect crystal."]}}